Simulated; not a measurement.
{"subject": "A step of wet etching: the In–O bond of In(OH)₂(H₂O)–OZn(OH)(H₂O)₂, attacked in water by H₃PO₄, with 3 further water molecules", "context": "The cluster is a free molecule that stands for one site of an oxide of In, Ga, Zn or Sn, such as IGZO or ITO, with no lattice to hold it. A metal starts with at most four neighbours here, fewer than it has in many solids, and so may react far more easily than its film. Its levels include its uptake of water, which is taken to be fast, so they aren't like for like with a nonmetal's. It can take up only the case's own few waters, which it shares with any second metal, so it may still have too few. The etchant is met in hot phosphoric acid. Clusters and etchants are crossed systematically, so this needn't be a workable etch, and one step's rate isn't a film's etch rate.", "cluster_smiles": "[OH][Zn](<-[OH2])(<-[OH2])[O:2][In:1]([OH])([OH])<-[OH2]", "etchant_smiles": "[OH:3]P(O)(O)=O", "numbered_atoms": "1 is the centre, 2 leaves it, and 3 or an atom like it attacks. Protons on N, O, S and halogens are free to move, so the names are of the starting forms.", "total_charge": 0, "method": {"search": "A learned potential (OrbMol-v2), with a correction for the solvent that we fitted to DFT, searched at random for the complexes, intermediates and saddles, with protons passing directly or by way of the other molecules. It kept only paths on which the named etchant breaks the named bond, though a water may bind the centre too, and which leave the cluster's other bonds whole. So an attack by another of the molecules, on another bond or on a capping group may be faster. It also left out structures with a further bridge to a metal, which can be much lower. Most of that search ran on a quicker network that we taught to copy the potential, which then refined the lowest. A second search tried more of the waters on each metal, and other ways of sharing them and their protons, at the minima and saddles of the likelier paths, and a third did so again at those that then seemed to decide the barrier. DFT converged those that seemed clearly lower, and ωB97M-V chose among them. B3LYP-D4 binds each of a metal's ligands about 10 kJ/mol more weakly than ωB97M-V. That, and its liking for H₃O⁺, were then allowed for in choosing those forms, the paths and the side wells. All structures are closed shells, so no path by way of radicals, or of the solid's own electrons and holes, was searched.", "structures_and_vibrations": "B3LYP-D4 in PySCF, in a C-PCM continuum of water with SMD's radii (but at least 2 Å for metals), then converged the lowest candidates, followed each saddle downhill to both its ends by relaxations in short steps, and gave the vibrations, by differences of its forces. Its basis is def2-SVP on H to F, and def2-TZVP on heavier atoms without the main groups' f functions, with diffuse functions on N, chalcogens and halogens. Every structure, vibration and energy here is from DFT or beyond. ", "energies": "Final energies are single points by PySCF, in the def2-TZVPD basis with density fitting, in SMD's continuum of water at 25 °C, with SMD18's radii for Br and I and at least 2 Å for each metal. Elements past Kr have def2's scalar-relativistic core potentials, and there is no other relativity, no spin–orbit coupling and no counterpoise correction. The second continuum is C-PCM, with 1.2 times the van der Waals radii (1.32 Å for H, and at least 2.4 Å for metals) and no surface tensions. The values in a vacuum are on the same structures. There most ions with two or more negative charges don't bind their last electrons, which only the basis holds in. CCSD(T) is a composite estimate of its basis limit in a vacuum, with ωB97M-V's solvation energy added: Hartree–Fock in quadruple zeta, MP2's correlation extrapolated from triple and quadruple zeta (both by PySCF), and Psi4's DLPNO-CCSD(T) less its local MP2 in triple zeta, with its normal cut-offs, but for a tight one on pairs and looser ones on triples. The bases are jun-cc-pV(n+d)Z for H, B to F and Al to Cl, cc-pwCVnZ for the d block, and aug-cc-pwCVnZ less its highest diffuse shell for the heavier p block, with core potentials from Cu on. The d block's outer cores and the heavier p block's d shells are correlated, and other cores are frozen. On 14 small reactions of ours, the local approximation was 0.014 eV (0.6% of their mean size) from canonical CCSD(T) on average, and at most 0.04 eV (3%), and bound every complex a little too weakly.", "charges_and_bond_orders": "Charges, Wiberg's bond orders (both in intrinsic atomic orbitals) and frontier levels are ωB97M-V's in SMD. Atoms are numbered by their lines in that point's own structure, and angles are in degrees.", "free_energies": "A free energy adds to each method's energy the zero-point and thermal terms of a rigid rotor and harmonic oscillator, with Grimme's free-rotor entropy for soft modes, at 1 mol/L. Each state is the lowest arrangement that was found for it, with no symmetry number or entropy of conformers, so values are for one bond. Changes of conformer and of hydrogen bonds, the moves of protons away from an intermediate's centre or within the reactants' and products' complexes, and a metal's uptake of water are all taken to be fast.", "barriers_and_rates": "The barrier is the largest rise in free energy along the path, from the separate reactants, their complex, or any intermediate that is reached before that rise's top. B3LYP-D4, with estimated thermal terms, judges which minima off the path are so reached. But where such a minimum seemed deep enough to raise the barrier, and its way in lay within about 30 kJ/mol of that top, ωB97M-V at 25 °C settles it for all methods. Every method's barrier is along the path that is lowest by ωB97M-V, which needn't be its own lowest. Rates are Eyring's, with no tunnelling or recrossing. The continuum is that of pure water at 25 °C at every temperature, which is a rough stand-in for a hot or concentrated bath, and its own entropy is counted in the energy. Bringing molecules together costs a gas's entropy here, so a barrier from the separate reactants probably grows too fast with temperature, by roughly 15 kJ/mol in 100 K, and these rates give no reliable activation energy."}, "known_errors": "These calculations missed their check against measurements, in every method. On 31 measured rates of molecules in water, ωB97M-V's barriers are 13 kJ/mol (17%) off on average, which is over a hundredfold in rate. It orders 49 of 53 clearly different pairs of molecules' rates rightly, but its differences are about as far off as the measured ones are large. Against 19 etch rates of Si, Ge and their compounds, each taken as one site's barrier, it's 27 kJ/mol (30%) off, and orders only 16 of 21 clear pairs rightly, so it doesn't predict selectivities. Its 22 activation energies are 30 kJ/mol (51%) too low on average. No molecule tested an oxidation, fluoride's attack on Si, or any bond of Si or Ge but Si–O, and nothing tested HfO₂, ZrO₂, a low-k film or any III–V compound but AlN. For metals, ωB97M-V's barriers are 15 kJ/mol (29%) too low on average for eight exchanges on dissolved Al and Ga. Against nine etch rates of metals' oxides they are 44 (54%) too low, and order only 8 of 14 clear pairs rightly. In our own tests, three new searches in place of the one, with an earlier and less thorough way of following them up, moved 102 barriers by 4 kJ/mol (6%) on average, 13 of them by over 10, and by at most 26. Converging and vibrating the structures again in a triple-zeta basis on every atom moved 21 smaller cases' barriers by 1.2 kJ/mol (1.4%) on average, and by at most 4. The forces leave out the grid's response. Adding it, on a finer grid, moved 34 structures' free energies by 0.3 kJ/mol on average (0.4% of a typical barrier), and by at most 3.", "separate_reactants": {"about": "The zero of every level is the cluster alone at 1 mol/L, and the etchant together with its waters at 1 mol/L, each in the continuum. The cluster's form has OH(In) and OH(In)(Zn) in place of the named form's O(In)(Zn) and OH₂(In), since none was found that is clearly lower by ωB97M-V. Its metal has taken up no more water there, so the other levels include any that it then binds.", "cluster": {"centre": "In6", "centre's_charge": 1.64, "centre's_neighbours": [{"atoms": "In6–O5", "group": "OH(Zn), which leaves", "length_ang": 2.133, "bond_order": 0.43, "charge": -1.03, "hydrogen_bonds_accepted": 0}, {"atoms": "In6–O7", "group": "OH", "length_ang": 2.042, "bond_order": 0.64, "charge": -0.98, "hydrogen_bonds_accepted": 0, "angle_from_the_leaving_atom": 115}, {"atoms": "In6–O8", "group": "OH", "length_ang": 2.083, "bond_order": 0.52, "charge": -0.94, "hydrogen_bonds_accepted": 1, "angle_from_the_leaving_atom": 101}, {"atoms": "In6–O9", "group": "OH", "length_ang": 2.084, "bond_order": 0.51, "charge": -0.94, "hydrogen_bonds_accepted": 1, "angle_from_the_leaving_atom": 93}], "highest_filled_eV": -10.295, "lowest_empty_eV": 0.027}, "etchant_with_its_waters": {"molecules": "H₃PO₄ + 3 H₂O", "highest_filled_eV": -11.023, "imaginary_modes_counted_as_real_per_cm": ["14i"]}}, "mechanism": "binding first: the metal takes a new group, beside its waters or in place of one, and the bond breaks afterwards", "lowest_path_found": [{"point": "the reactants' complex", "molecules": "InZnH₁₇O₁₀²⁺ + HPO₄²⁻", "free_energy_at_25_C_kJ_per_mol": {"ωB97M-V": -70.7, "PBE0-D3(BJ)": -61.1, "r²SCAN-D4": -81.1, "LC-ωPBE-D3(BJ)": -64.4, "ωB97M-V in C-PCM": -73.3}, "energy_without_thermal_terms_by_ωB97M-V_kJ_per_mol": -150.0, "centre": "In6", "centre's_charge": 1.56, "centre's_neighbours": [{"atoms": "In6–O5", "group": "OH(Zn), which leaves", "length_ang": 2.142, "bond_order": 0.42, "charge": -1.04, "hydrogen_bonds_accepted": 0}, {"atoms": "In6–O3", "group": "OH₂", "length_ang": 2.347, "bond_order": 0.23, "charge": -0.72, "hydrogen_bonds_accepted": 0, "angle_from_the_leaving_atom": 82}, {"atoms": "In6–O4", "group": "OH₂", "length_ang": 2.308, "bond_order": 0.27, "charge": -0.75, "hydrogen_bonds_accepted": 0, "angle_from_the_leaving_atom": 84}, {"atoms": "In6–O8", "group": "OH", "length_ang": 2.128, "bond_order": 0.45, "charge": -0.93, "hydrogen_bonds_accepted": 1, "angle_from_the_leaving_atom": 93}, {"atoms": "In6–O9", "group": "OH", "length_ang": 2.086, "bond_order": 0.55, "charge": -1.01, "hydrogen_bonds_accepted": 0, "angle_from_the_leaving_atom": 167}, {"atoms": "In6–O16", "group": "OH₂", "length_ang": 2.268, "bond_order": 0.28, "charge": -0.75, "hydrogen_bonds_accepted": 0, "angle_from_the_leaving_atom": 93}], "imaginary_modes_counted_as_real_per_cm": ["42i"]}, {"point": "saddle 1", "what": "Between the two ends of its descents, In6–O10 forms.", "unstable_mode_per_cm": "76i", "that_mode_mostly_changes": ["In6–O10"], "free_energy_at_25_C_kJ_per_mol": {"ωB97M-V": -56.6, "PBE0-D3(BJ)": -41.4, "r²SCAN-D4": -64.1, "LC-ωPBE-D3(BJ)": -44.9, "ωB97M-V in C-PCM": -67.4}, "energy_without_thermal_terms_by_ωB97M-V_kJ_per_mol": -139.1, "centre": "In6", "centre's_charge": 1.56, "centre's_neighbours": [{"atoms": "In6–O5", "group": "OH(Zn), which leaves", "length_ang": 2.117, "bond_order": 0.46, "charge": -1.0, "hydrogen_bonds_accepted": 0}, {"atoms": "In6–O7", "group": "OH", "length_ang": 2.076, "bond_order": 0.57, "charge": -1.01, "hydrogen_bonds_accepted": 0, "angle_from_the_leaving_atom": 115}, {"atoms": "In6–O8", "group": "OH", "length_ang": 2.126, "bond_order": 0.45, "charge": -0.92, "hydrogen_bonds_accepted": 2, "angle_from_the_leaving_atom": 91}, {"atoms": "In6–O9", "group": "OH₂", "length_ang": 2.244, "bond_order": 0.31, "charge": -0.75, "hydrogen_bonds_accepted": 0, "angle_from_the_leaving_atom": 87}, {"atoms": "In6–O10", "group": "O(P)", "length_ang": 2.782, "bond_order": 0.12, "charge": -1.03, "hydrogen_bonds_accepted": 2, "angle_from_the_leaving_atom": 80}, {"atoms": "In6–O17", "group": "OH₂", "length_ang": 2.282, "bond_order": 0.26, "charge": -0.74, "hydrogen_bonds_accepted": 0, "angle_from_the_leaving_atom": 140}]}, {"point": "intermediate 1", "what": "an intermediate with the bond whole, and a new group other than water on the metal", "molecules": "InZnH₁₆PO₁₃ + H₂O", "free_energy_at_25_C_kJ_per_mol": {"ωB97M-V": -88.9, "PBE0-D3(BJ)": -76.4, "r²SCAN-D4": -98.6, "LC-ωPBE-D3(BJ)": -82.1, "ωB97M-V in C-PCM": -94.6}, "energy_without_thermal_terms_by_ωB97M-V_kJ_per_mol": -169.4, "centre": "In6", "centre's_charge": 1.53, "centre's_neighbours": [{"atoms": "In6–O5", "group": "OH(Zn), which leaves", "length_ang": 2.184, "bond_order": 0.39, "charge": -1.03, "hydrogen_bonds_accepted": 0}, {"atoms": "In6–O3", "group": "OH₂", "length_ang": 2.338, "bond_order": 0.23, "charge": -0.72, "hydrogen_bonds_accepted": 0, "angle_from_the_leaving_atom": 92}, {"atoms": "In6–O7", "group": "OH", "length_ang": 2.106, "bond_order": 0.48, "charge": -0.93, "hydrogen_bonds_accepted": 1, "angle_from_the_leaving_atom": 91}, {"atoms": "In6–O8", "group": "OH", "length_ang": 2.116, "bond_order": 0.46, "charge": -0.94, "hydrogen_bonds_accepted": 1, "angle_from_the_leaving_atom": 91}, {"atoms": "In6–O9", "group": "OH₂", "length_ang": 2.291, "bond_order": 0.28, "charge": -0.74, "hydrogen_bonds_accepted": 0, "angle_from_the_leaving_atom": 178}, {"atoms": "In6–O10", "group": "O(P)", "length_ang": 2.194, "bond_order": 0.35, "charge": -1.02, "hydrogen_bonds_accepted": 1, "angle_from_the_leaving_atom": 89}]}, {"point": "saddle 2", "what": "Between the two ends of its descents, In6–O5 breaks and H20 moves from O12 to O5.", "unstable_mode_per_cm": "755i", "that_mode_mostly_changes": ["O12–H20", "O5–H20"], "free_energy_at_25_C_kJ_per_mol": {"ωB97M-V": -55.8, "PBE0-D3(BJ)": -47.7, "r²SCAN-D4": -71.5, "LC-ωPBE-D3(BJ)": -50.5, "ωB97M-V in C-PCM": -61.4}, "energy_without_thermal_terms_by_ωB97M-V_kJ_per_mol": -126.7, "centre": "In6", "centre's_charge": 1.54, "centre's_neighbours": [{"atoms": "In6–O5", "group": "OH₂(Zn), which leaves", "length_ang": 2.374, "bond_order": 0.23, "charge": -0.86, "hydrogen_bonds_accepted": 0}, {"atoms": "In6–O7", "group": "OH", "length_ang": 2.084, "bond_order": 0.56, "charge": -1.01, "hydrogen_bonds_accepted": 0, "angle_from_the_leaving_atom": 172}, {"atoms": "In6–O8", "group": "OH", "length_ang": 2.139, "bond_order": 0.42, "charge": -0.9, "hydrogen_bonds_accepted": 2, "angle_from_the_leaving_atom": 78}, {"atoms": "In6–O9", "group": "OH₂", "length_ang": 2.312, "bond_order": 0.26, "charge": -0.74, "hydrogen_bonds_accepted": 0, "angle_from_the_leaving_atom": 79}, {"atoms": "In6–O13", "group": "O(P)", "length_ang": 2.171, "bond_order": 0.39, "charge": -1.03, "hydrogen_bonds_accepted": 0, "angle_from_the_leaving_atom": 82}, {"atoms": "In6–O16", "group": "OH₂", "length_ang": 2.229, "bond_order": 0.32, "charge": -0.78, "hydrogen_bonds_accepted": 0, "angle_from_the_leaving_atom": 97}], "other_changing_bonds": [{"atoms": "O5–H20", "length_ang": 1.206, "bond_order": 0.41}, {"atoms": "O12–H20", "length_ang": 1.211, "bond_order": 0.42}]}, {"point": "the products' complex", "molecules": "InH₆PO₈²⁻ + ZnH₁₂O₆²⁺", "free_energy_at_25_C_kJ_per_mol": {"ωB97M-V": -76.1, "PBE0-D3(BJ)": -62.8, "r²SCAN-D4": -82.7, "LC-ωPBE-D3(BJ)": -64.9, "ωB97M-V in C-PCM": -84.8}, "energy_without_thermal_terms_by_ωB97M-V_kJ_per_mol": -160.1, "centre": "In6", "centre's_charge": 1.57, "centre's_neighbours": [{"atoms": "In6–O5", "group": "OH₂(Zn), which leaves", "length_ang": 3.619, "bond_order": 0, "charge": -0.85, "hydrogen_bonds_accepted": 0}, {"atoms": "In6–O7", "group": "OH", "length_ang": 2.12, "bond_order": 0.47, "charge": -0.95, "hydrogen_bonds_accepted": 1}, {"atoms": "In6–O8", "group": "OH", "length_ang": 2.113, "bond_order": 0.45, "charge": -0.9, "hydrogen_bonds_accepted": 2}, {"atoms": "In6–O9", "group": "OH₂", "length_ang": 2.351, "bond_order": 0.24, "charge": -0.75, "hydrogen_bonds_accepted": 0}, {"atoms": "In6–O13", "group": "O(P)", "length_ang": 2.15, "bond_order": 0.4, "charge": -1.04, "hydrogen_bonds_accepted": 0}, {"atoms": "In6–O16", "group": "OH", "length_ang": 2.063, "bond_order": 0.59, "charge": -1.0, "hydrogen_bonds_accepted": 0}]}], "barrier": {"at_25_C_kJ_per_mol": {"ωB97M-V": 35.9, "PBE0-D3(BJ)": 28.7, "r²SCAN-D4": 27.1, "LC-ωPBE-D3(BJ)": 31.6, "ωB97M-V in C-PCM": 44.5}, "range_over_the_methods_kJ_per_mol": 17.4, "that_range_as_percent_of_ωB97M-V's_barrier": 48, "by_ωB97M-V_it_runs": "from intermediate 2, a side well that is reached more easily than that top, to saddle 2", "its_parts_by_ωB97M-V_kJ_per_mol": {"energy_in_a_vacuum": -17.9, "the_continuum": 55.4, "zero_point_energy": -7.0, "thermal_enthalpy": -5.6, "minus_T_times_entropy": 11.0}, "the_same_rise_by_the_structures'_B3LYP-D4_kJ_per_mol": 24.5}, "rates": [{"celsius": 25, "barrier_by_ωB97M-V_kJ_per_mol": 35.9, "log10_of_the_rate_per_second_with_1_mol_per_L_of_etchant": {"ωB97M-V": 6.5, "PBE0-D3(BJ)": 7.8, "r²SCAN-D4": 8.0, "LC-ωPBE-D3(BJ)": 7.3, "ωB97M-V in C-PCM": 5.0}}, {"celsius": 80, "barrier_by_ωB97M-V_kJ_per_mol": 37.8, "log10_of_the_rate_per_second_with_1_mol_per_L_of_etchant": {"ωB97M-V": 7.3, "PBE0-D3(BJ)": 8.6, "r²SCAN-D4": 8.8, "LC-ωPBE-D3(BJ)": 8.1, "ωB97M-V in C-PCM": 6.0}}, {"celsius": 160, "barrier_by_ωB97M-V_kJ_per_mol": 40.9, "log10_of_the_rate_per_second_with_1_mol_per_L_of_etchant": {"ωB97M-V": 8.0, "PBE0-D3(BJ)": 9.4, "r²SCAN-D4": 9.3, "LC-ωPBE-D3(BJ)": 9.0, "ωB97M-V in C-PCM": 7.0}}], "other_minima": [{"point": "intermediate 2", "what": "an intermediate with the bond whole, and a new group other than water on the metal", "molecules": "InZnH₁₆PO₁₃ + H₂O", "free_energy_at_25_C_kJ_per_mol": {"ωB97M-V": -91.7, "PBE0-D3(BJ)": -72.1, "r²SCAN-D4": -96.6, "LC-ωPBE-D3(BJ)": -77.9, "ωB97M-V in C-PCM": -105.9}, "energy_without_thermal_terms_by_ωB97M-V_kJ_per_mol": -164.2, "centre": "In6", "centre's_charge": 1.53, "centre's_neighbours": [{"atoms": "In6–O5", "group": "OH(Zn), which leaves", "length_ang": 2.149, "bond_order": 0.42, "charge": -1.01, "hydrogen_bonds_accepted": 0}, {"atoms": "In6–O7", "group": "OH", "length_ang": 2.116, "bond_order": 0.47, "charge": -0.95, "hydrogen_bonds_accepted": 1, "angle_from_the_leaving_atom": 89}, {"atoms": "In6–O8", "group": "OH₂", "length_ang": 2.323, "bond_order": 0.24, "charge": -0.72, "hydrogen_bonds_accepted": 0, "angle_from_the_leaving_atom": 84}, {"atoms": "In6–O10", "group": "O(P)", "length_ang": 2.302, "bond_order": 0.29, "charge": -1.07, "hydrogen_bonds_accepted": 0, "angle_from_the_leaving_atom": 83}, {"atoms": "In6–O14", "group": "O(P)", "length_ang": 2.29, "bond_order": 0.27, "charge": -1.03, "hydrogen_bonds_accepted": 1, "angle_from_the_leaving_atom": 92}, {"atoms": "In6–O17", "group": "OH", "length_ang": 2.104, "bond_order": 0.5, "charge": -0.94, "hydrogen_bonds_accepted": 1, "angle_from_the_leaving_atom": 166}]}], "ways_into_side_wells": [{"from": "intermediate 1", "to": "intermediate 2", "point": "saddle 3", "what": "Between the two ends of its descents, In6–O10 forms.", "unstable_mode_per_cm": "76i", "that_mode_mostly_changes": ["In6–O10"], "free_energy_at_25_C_kJ_per_mol": {"ωB97M-V": -76.7, "PBE0-D3(BJ)": -58.5, "r²SCAN-D4": -80.5, "LC-ωPBE-D3(BJ)": -64.0, "ωB97M-V in C-PCM": -90.2}, "energy_without_thermal_terms_by_ωB97M-V_kJ_per_mol": -152.0, "centre": "In6", "centre's_charge": 1.53, "centre's_neighbours": [{"atoms": "In6–O5", "group": "OH(Zn), which leaves", "length_ang": 2.156, "bond_order": 0.39, "charge": -0.96, "hydrogen_bonds_accepted": 1}, {"atoms": "In6–O7", "group": "OH", "length_ang": 2.098, "bond_order": 0.49, "charge": -0.94, "hydrogen_bonds_accepted": 1, "angle_from_the_leaving_atom": 89}, {"atoms": "In6–O8", "group": "OH", "length_ang": 2.074, "bond_order": 0.57, "charge": -1.01, "hydrogen_bonds_accepted": 0, "angle_from_the_leaving_atom": 106}, {"atoms": "In6–O9", "group": "OH₂", "length_ang": 2.338, "bond_order": 0.24, "charge": -0.72, "hydrogen_bonds_accepted": 0, "angle_from_the_leaving_atom": 158}, {"atoms": "In6–O10", "group": "O(P)", "length_ang": 2.627, "bond_order": 0.14, "charge": -1.04, "hydrogen_bonds_accepted": 1, "angle_from_the_leaving_atom": 90}, {"atoms": "In6–O14", "group": "O(P)", "length_ang": 2.202, "bond_order": 0.36, "charge": -1.05, "hydrogen_bonds_accepted": 0, "angle_from_the_leaving_atom": 87}]}], "net_reaction": {"about": "That bond's reaction with the neutral reagent, between separate molecules in the continuum with no explicit water, each at 1 mol/L but for water, which is pure. The form of [OH][Zn](<-[OH2])(<-[OH2])[O][In]([OH])([OH])<-[OH2] that is used has OH(In) and OH(In)(Zn) in place of the named form's O(In)(Zn) and OH₂(In), since none was found that is clearly lower by ωB97M-V. Against eight measured equilibria, ωB97M-V's net reactions are 28 kJ/mol (109%) too favourable for the four in which HF replaces a borate's OH, and 6 (47%) off on average for the rest.", "smiles": "O=P(O)(O)O + [OH][Zn](<-[OH2])(<-[OH2])[O][In]([OH])([OH])<-[OH2] >> O=P(O)(O)[O][In]([OH])([OH])<-[OH2] + [OH][Zn]([OH])(<-[OH2])<-[OH2]", "free_energy_at_25_C_kJ_per_mol": {"ωB97M-V": 14.2, "PBE0-D3(BJ)": 18.5, "r²SCAN-D4": 19.8, "LC-ωPBE-D3(BJ)": 16.2, "CCSD(T)": 11.3, "ωB97M-V in C-PCM": 41.9}, "energy_without_thermal_terms_by_ωB97M-V_kJ_per_mol": 24.5}, "other_saddles_or_held_points": {"about": "These are the structures' own B3LYP-D4 energies, with no thermal terms, above the reactants' complex. None is on the paths above.", "list": [{"between": ["intermediate 1", "an intermediate with the bond whole, and a new group other than water on the metal"], "is_a_saddle": true, "energy_kJ_per_mol": -3.4, "changing_bonds_ang": ["O–H 1.19", "O–H 1.23"]}, {"between": ["the products' complex", "an intermediate with the bond whole, and a new group other than water on the metal"], "is_a_saddle": true, "energy_kJ_per_mol": 3.4, "changing_bonds_ang": ["O–In 3.29"]}, {"between": ["intermediate 1", "an intermediate with the bond whole, and a new group other than water on the metal"], "is_a_saddle": true, "energy_kJ_per_mol": 7.2, "changing_bonds_ang": ["In–O 2.75"]}, {"between": ["the reactants' complex", "an intermediate with the bond whole, and a new group other than water on the metal"], "is_a_saddle": true, "energy_kJ_per_mol": 19.0, "changing_bonds_ang": ["In–O 2.76"]}, {"between": ["intermediate 1", "an intermediate with the bond whole, and a new group other than water on the metal"], "is_a_saddle": true, "energy_kJ_per_mol": 21.1, "changing_bonds_ang": ["In–O 2.94", "In–O 2.25"]}]}, "starts_in_the_search": 10746, "series": ["In(OH)₂(H₂O) bound to a metal through O, in which what changes is the group that leaves", "In(OH)₂(H₂O)–OZn(OH)(H₂O)₂ with each etchant"], "structures_ang": {"the separate cluster": ["O -0.963 1.696 3.061", "Zn -0.475 0.694 1.532", "O 1.407 -0.132 1.733", "O -1.546 -1.022 1.121", "O -0.326 1.356 -0.344", "In 0.447 -0.054 -1.745", "O 0.834 0.687 -3.608", "O 2.078 -0.802 -0.687", "O -1.106 -1.399 -1.400", "H -1.782 2.187 2.902", "H 1.758 -0.433 0.825", "H 1.451 -0.904 2.319", "H 0.118 2.216 -0.406", "H -2.498 -0.946 1.291", "H -0.008 0.839 -4.066", "H 2.913 -0.426 -1.006", "H -1.442 -1.255 0.132", "H -0.860 -2.301 -1.656"], "the reactants' complex": ["O -1.775 1.805 -0.595", "Zn 0.154 1.929 0.258", "O 3.277 -1.380 -0.215", "O 0.434 -2.866 0.446", "O 0.800 0.078 0.475", "In 1.113 -1.315 -1.122", "O 1.664 3.209 1.078", "O 1.485 0.214 -2.556", "O 1.685 -2.893 -2.362", "O -1.033 -1.437 2.018", "P -2.378 -0.783 1.728", "O -2.616 0.488 2.531", "O -3.457 -1.902 2.220", "O -2.624 -0.550 0.229", "O 0.948 2.466 -1.571", "O -1.081 -1.347 -1.694", "O -0.874 2.349 2.024", "H -1.731 1.749 -1.562", "H 3.549 -0.533 0.177", "H 0.242 -0.360 1.153", "H -0.223 -2.409 1.069", "H -0.045 -3.601 0.032", "H 2.500 3.186 0.585", "H 2.379 0.145 -2.922", "H -4.378 -1.621 2.092", "H 1.606 -3.730 -1.882", "H -2.175 0.931 -0.293", "H -0.302 2.419 2.804", "H 3.965 -1.599 -0.865", "H 0.320 2.918 -2.154", "H 1.196 1.568 -2.041", "H -1.687 -1.076 -0.925", "H -1.275 -0.728 -2.415", "H -1.564 1.637 2.248", "H 1.904 3.036 2.004"], "saddle 1": ["O 1.217 3.065 -1.681", "Zn 0.345 1.884 -0.066", "O 2.281 1.810 0.896", "O -0.446 0.871 1.649", "O 0.807 0.164 -1.091", "In 1.231 -1.657 -0.101", "O 3.000 -2.585 -0.669", "O 1.780 -0.622 1.674", "O 0.207 -2.705 -1.800", "O -1.438 -1.348 0.617", "P -2.587 -1.287 -0.405", "O -2.221 -1.955 -1.723", "O -3.146 0.120 -0.538", "O -3.785 -2.236 0.173", "O 0.108 3.815 0.916", "O -1.588 2.162 -0.842", "O 0.182 -3.270 1.126", "H 0.770 3.910 -1.851", "H 2.298 0.865 1.241", "H 2.997 1.869 0.244", "H -0.794 3.959 1.245", "H 0.346 0.382 1.983", "H 3.707 -2.316 -0.063", "H -4.158 -1.905 1.006", "H -2.190 1.350 -0.740", "H 0.249 -3.670 -1.715", "H -0.666 -2.735 1.134", "H 0.497 -3.304 2.044", "H 2.287 -1.173 2.288", "H 0.680 3.907 1.695", "H -0.981 0.110 1.282", "H -1.579 2.368 -1.789", "H 0.168 0.015 -1.804", "H -0.791 -2.454 -1.804", "H 1.215 2.598 -2.532"], "intermediate 1": ["O 1.784 -1.366 2.452", "Zn 0.961 0.582 2.213", "O 2.539 -1.371 -1.998", "O -0.896 -0.357 2.396", "O 1.629 0.680 0.346", "In 0.546 -0.623 -1.033", "O 0.840 -2.283 0.230", "O 0.559 0.875 -2.527", "O -0.649 -1.925 -2.490", "O -1.345 0.061 -0.153", "P -2.115 1.400 -0.410", "O -3.387 1.122 -1.191", "O -2.329 2.146 0.897", "O -1.140 2.319 -1.296", "O -0.135 2.375 2.296", "O 2.077 1.236 3.830", "O -2.937 -0.720 -3.069", "H 1.455 -1.815 1.593", "H 2.615 -2.340 -2.027", "H 2.648 -1.074 -2.917", "H -1.224 -0.290 1.448", "H -0.821 -1.304 2.586", "H -0.002 -2.730 0.403", "H 1.575 1.589 0.015", "H -1.541 -1.506 -2.697", "H -0.843 -2.802 -2.122", "H -3.148 -0.039 -2.364", "H 2.149 2.200 3.928", "H 0.229 0.520 -3.365", "H 0.350 3.137 1.944", "H -0.992 2.317 1.752", "H 2.983 0.892 3.897", "H -0.485 1.791 -1.887", "H -3.700 -1.317 -3.090", "H 2.752 -1.380 2.409"], "saddle 2": ["O 0.543 1.727 -2.143", "Zn -1.104 1.616 -0.746", "O -2.197 0.489 -1.906", "O 3.642 0.437 0.404", "O 0.223 0.619 0.451", "In 0.700 -1.570 -0.333", "O 1.301 -3.511 -0.795", "O 2.004 -0.369 -1.531", "O 2.085 -1.446 1.515", "O -2.924 -0.703 1.793", "P -1.567 -1.252 2.140", "O -0.568 -0.146 2.587", "O -0.914 -2.084 1.026", "O -1.792 -2.217 3.407", "O -2.600 1.760 0.788", "O -0.868 -1.620 -1.916", "O -1.060 3.694 -0.708", "H 1.131 0.915 -2.006", "H -1.470 -0.744 -1.937", "H -0.134 0.352 1.572", "H 4.572 0.220 0.240", "H 3.149 0.184 -0.429", "H 2.045 -3.764 -0.230", "H 2.384 -0.893 -2.252", "H 1.564 -1.082 2.254", "H 2.761 -0.749 1.287", "H 0.254 1.695 -3.067", "H 1.077 1.078 0.497", "H -3.068 0.327 -1.517", "H -2.336 2.317 1.536", "H -2.776 0.856 1.180", "H -0.991 -2.691 3.690", "H -0.469 -1.692 -2.797", "H -0.685 4.113 -1.501", "H -1.913 4.133 -0.551"], "the products' complex": ["O 0.686 1.440 -2.200", "Zn -0.731 1.694 -0.618", "O -1.600 -0.158 -1.068", "O -2.146 2.561 -2.010", "O 0.832 1.251 0.724", "In 1.367 -2.147 -0.399", "O 0.014 -1.994 -2.025", "O 2.202 -0.284 -0.945", "O 2.426 -1.759 1.663", "O -2.112 -0.826 1.544", "P -0.864 -1.531 2.039", "O 0.208 -0.602 2.600", "O -0.257 -2.471 0.973", "O -1.401 -2.493 3.226", "O -2.082 1.782 1.047", "O 2.506 -3.856 -0.592", "O -0.215 3.778 -0.310", "H 1.341 0.750 -1.874", "H -0.987 -0.852 -1.478", "H 0.567 0.640 1.462", "H -2.571 3.377 -1.698", "H -2.876 1.950 -2.201", "H -0.517 -2.803 -2.085", "H 3.170 -0.291 -0.926", "H 1.717 -1.260 2.161", "H 3.173 -1.145 1.576", "H 0.278 1.066 -2.996", "H 1.498 0.725 0.199", "H -1.894 -0.547 -0.210", "H -1.734 2.315 1.779", "H -2.131 0.844 1.391", "H -0.699 -3.022 3.641", "H 2.298 -4.283 -1.437", "H 0.622 3.863 0.174", "H -0.090 4.289 -1.126"], "intermediate 2": ["O -1.686 -0.661 -2.389", "Zn -1.975 -0.794 -0.262", "O -4.122 -0.544 -0.518", "O -2.164 -0.706 1.868", "O -0.052 -1.368 0.055", "In 1.402 0.001 0.848", "O 0.095 0.414 2.460", "O 2.454 -1.935 1.584", "O 4.042 2.770 -0.310", "O 2.231 -0.054 -1.299", "P 1.397 1.138 -1.815", "O 0.457 0.833 -2.954", "O 2.397 2.277 -2.330", "O 0.680 1.676 -0.537", "O -1.890 1.343 -0.331", "O -2.524 -2.900 -0.451", "O 3.158 1.001 1.435", "H -0.874 -0.115 -2.612", "H -4.661 -1.011 0.141", "H -4.394 0.386 -0.454", "H -1.300 -0.268 2.188", "H -2.883 -0.128 2.166", "H 0.499 0.184 3.309", "H -0.915 1.568 -0.429", "H 3.902 3.654 0.060", "H 3.055 2.526 -1.610", "H 0.303 -1.713 -0.777", "H 3.056 1.356 2.331", "H 2.167 -2.732 1.108", "H -2.163 1.730 0.514", "H 3.422 -1.910 1.497", "H -3.393 -3.148 -0.095", "H -1.888 -3.472 0.009", "H 3.702 2.129 0.394", "H -1.533 -1.529 -2.792"], "saddle 3": ["O 0.642 -1.951 1.662", "Zn 0.143 0.120 1.705", "O 3.508 -0.330 0.618", "O -1.841 -0.459 1.232", "O 1.036 0.325 -0.157", "In 0.311 -0.674 -1.925", "O 0.222 -2.464 -0.836", "O 1.911 -0.735 -3.244", "O -1.222 -1.638 -3.405", "O -2.146 0.015 -1.299", "P -1.793 1.428 -1.794", "O -2.842 1.857 -2.951", "O -1.808 2.486 -0.716", "O -0.461 1.287 -2.564", "O -0.553 -0.050 3.776", "O -0.559 2.136 1.592", "O 2.017 0.581 2.698", "H 0.479 -2.225 0.693", "H 2.642 -0.116 0.173", "H 4.164 0.247 0.200", "H -2.016 -0.296 0.253", "H -1.975 -1.409 1.369", "H -0.577 -2.972 -1.040", "H 1.099 1.272 -0.353", "H -1.169 -1.271 -4.303", "H -2.060 -1.299 -3.034", "H 2.735 0.337 2.060", "H -1.019 2.283 0.710", "H 2.352 -1.595 -3.169", "H 0.024 0.406 4.409", "H -1.435 0.330 3.917", "H 0.161 2.785 1.621", "H -3.694 2.168 -2.602", "H 2.136 1.525 2.882", "H 1.586 -2.105 1.822"]}, "run_times": ["search by a learned potential (OrbMol-v2) plus a model of solvation (35 atoms): 880 s on 32 vCPUs (AMD EPYC).", "convergence of saddles, with the descents to their ends, by B3LYP-D4 in C-PCM water, in PySCF, 21 runs (35 atoms): 546 to 4,011 s each on 16 vCPUs (AMD EPYC, Intel Xeon).", "relaxation of the lowest candidates by B3LYP-D4 in C-PCM water, in PySCF, 14 runs (35 atoms): 341 to 1,319 s each on 16 vCPUs (AMD EPYC, Intel Xeon).", "search by a learned potential (OrbMol-v2) plus a model of solvation, 10 runs (11 to 35 atoms): 76 to 3,740 s each on 16 vCPUs (AMD EPYC, Intel Xeon).", "vibrations by B3LYP-D4 in C-PCM water, in PySCF, 14 runs (35 atoms): 871 to 1,822 s each on 32 vCPUs (AMD EPYC, Intel Xeon).", "def2-TZVPD single points in PySCF, in four functionals in SMD water, and in ωB97M-V also in C-PCM and a vacuum, 17 runs (35 atoms): 785 to 1,369 s each on 16 vCPUs (AMD EPYC, Intel Xeon).", "relaxation of the lowest candidates by B3LYP-D4 in C-PCM water, in PySCF, 2 runs (15 to 18 atoms): 216 to 431 s each on 8 vCPUs (AMD EPYC).", "vibrations by B3LYP-D4 in C-PCM water, in PySCF, 4 runs (15 to 18 atoms): 212 to 409 s each on 16 vCPUs (AMD EPYC).", "relaxation of the lowest candidates by B3LYP-D4 in C-PCM water, in PySCF, 4 runs (8 to 17 atoms): 66 to 276 s each on 4 vCPUs (AMD EPYC, Intel Xeon).", "def2-TZVPD single points in PySCF, in four functionals in SMD water, and in ωB97M-V also in C-PCM and a vacuum, 6 runs (8 to 18 atoms): 126 to 536 s each on 4 vCPUs (AMD EPYC, Intel Xeon).", "search by a learned potential (OrbMol-v2) plus a model of solvation (8 atoms): 161 s on 4 vCPUs (AMD EPYC).", "vibrations by B3LYP-D4 in C-PCM water, in PySCF, 2 runs (8 to 11 atoms): 79 to 200 s each on 4 vCPUs (AMD EPYC)."]}